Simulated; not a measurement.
{"formula": "LaCu1.5Rh0.5Si2", "space_group": "I4/mmm", "property": "random alloy", "of": {"alloy": "La(Cu1-xRhx)2Si2", "x": 0.25}, "method": {"name": "r²SCAN on a special quasirandom cell of 60 atoms, at 0 K and without the entropy of mixing", "program": "The DFT code, and icet 4.0 for the arrangement", "known_error": "We have no test on such alloys, and in our tests on eight alloys of two metals, the mixing energy missed the measured or fitted one by 17 meV per atom on average, and by 48 in Cu–Au."}, "notes": ["Neither end member was found to have moments, and the cell was calculated without spin.", "The distances are means over each shared site's 4 nearest atoms.", "The formation energy is relative to double hcp La, fcc Cu, fcc Rh and diamond Si."], "values": {"mixing_energy_meV_per_atom": 21.6, "interaction_parameter_eV_per_shared_site": 0.288, "formation_energy_eV_per_atom": -0.722, "density_g_per_cm3": 6.6, "volume_Å3_per_atom": 17.21, "volume_above_vegards_law_percent": 0.2, "mean_nearest_neighbour_distances_Å": {"Cu–Si": 2.43, "Rh–Si": 2.42}}, "structure": {"cell": {"a": 4.173, "c": 9.883}, "sites": [["La", "2a", 0, 0, 0], [{"Cu": 0.75, "Rh": 0.25}, "4d", 0, 0.5, 0.25], ["Si", "4e", 0, 0, 0.375]], "relaxed_in": "r²SCAN", "starting_structure": "one between the relaxed LaCu2Si2 and LaRh2Si2, both begun in the structure of LaCu2Si2, which is a calculated one from the Materials Project"}, "ground_state": {"method": "r²SCAN", "program": "dft", "energy_above_hull_meV_per_atom": 22}, "notes_on_the_results": {"notes": ["The mixing energy takes the end members on the cell's own k-points, and would be 21.5 meV per atom with them on their usual meshes. In our tests on small cells of metals, the k-points left errors of up to 4 meV per atom in the mixing energy.", "The structure is the supercell's average, in LaCu2Si2's symmetry, and the atoms lie up to 0.08 Å from its sites. A learned potential took the relaxation's first steps, and DFT finished it."]}, "run_times": {"this_property": ["The learned potential PET-MAD, first guess at the structure, which DFT may not use, 2 runs (5 atoms): 11 s each on 4 vCPUs (AMD EPYC).", "r²SCAN single point, 5 runs (5 atoms): from 4 s (400 k-points, light settings) to 6 s (1,125 k-points) on 4 vCPUs (AMD EPYC), summing to 25 s.", "r²SCAN relaxation (5 atoms, 512 k-points, 5 steps): 9 s on 4 vCPUs (AMD EPYC).", "r²SCAN single point with band energies (5 atoms, 512 k-points, bands at 284 k-points): 11 s on 4 vCPUs (AMD EPYC).", "r²SCAN single point, 12 runs: from 6 s (5 atoms, 392 k-points, light settings) to 34 s (5 atoms, 1,500 k-points) on 4 vCPUs (Intel Xeon), summing to 3.4 min.", "r²SCAN single point, 2 runs: 15 s (10 atoms, 288 k-points, spin-polarised, light settings) and 7.3 min (60 atoms, 5×5×5 k-mesh) on 16 vCPUs (Intel Xeon).", "r²SCAN relaxation (5 atoms, 512 k-points, 6 steps): 15 s on 4 vCPUs (Intel Xeon).", "r²SCAN relaxation (60 atoms, 48 k-points, 5 steps): 4.3 min on 16 vCPUs (Intel Xeon).", "r²SCAN single point with band energies (5 atoms, 512 k-points, bands at 210 k-points): 14 s on 4 vCPUs (Intel Xeon).", "The learned potential PET-MAD, relaxations of the shaken end members, with the choice of their supercell (60 atoms): 25 s on 4 vCPUs (Intel Xeon).", "icet and the learned potential PET-MAD, search for a special quasirandom structure, and its relaxation to start DFT from (60 atoms): 30 s on 4 vCPUs (Intel Xeon).", "Together these used 3.5 vCPU-hours.", "Its runs, timed or not, include those on its pure end members."]}}